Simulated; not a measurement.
{"formula": "Fe2PdAl2B2", "space_group": "Cmmm", "property": "relaxed structure and formation energy", "method": {"name": "r²SCAN", "program": "dft", "known_error": "On magnetic metals in our tests, it missed measured formation enthalpies by 0.08 eV per atom and volumes by 2% on average. Its competing phases and elements may have used any of our builds. Put on one zero, their energies agreed within 0.13 meV per atom in nine of ten, but about one magnetic run in fifty ended in another state."}, "notes": ["A learned potential took the relaxation's first steps, and DFT finished it. No distortion of lower symmetry was looked for, except any that an order of spins or orbitals brings, so the crystal may be unstable against one.", "The hull is built from a list of measured and predicted phases of these elements, in the same method. Most of those were relaxed by a learned potential and then loosely by DFT, which in a few left the potential's cell as it was.", "In our tests the cohesive energies of 22 transition metals missed by 0.4 eV per atom on average, and a compound carries its elements' errors in proportion.", "The states at the Fermi level are averaged over about 0.1 eV.", "Our list of phases has no other structure of this formula, so none was compared.", "r²SCAN puts the magnetic metals Cr, Fe and Co too low in energy beside many of their compounds, so one that has been made can seem unstable, most of all where that element is among its competing phases. In our tests, the formation energies of CoSb, Co₂P, Zr₂Co, HfCo₂, FeGe, FeSi and Cr₃Si lay about 0.1 to 0.2 eV per atom above measured ones, but those of Pt's alloys with Cr or Fe (CrPt₃, FePt, FePt₃ and Fe₃Pt) lay about as far below.", "r²SCAN can give a metal moments that are too large, or that the real one lacks, and can choose the wrong order."], "values": {"formation_energy_eV_per_atom": -0.461, "energy_above_hull_meV_per_atom": 31, "cohesive_energy_eV_per_atom": 5.18, "band_gap_eV": 0.0, "states_at_fermi_level_per_eV_per_atom": 0.27, "unenhanced_sommerfeld_coefficient_mJ_per_K2_per_mol_of_atoms": 0.63, "density_g_per_cm3": 6.6, "volume_Å3_per_atom": 10.55, "magnetic_order": "antiferromagnetic", "kind_of_order_is_decided_in_this_method": true, "net_moment_μB_per_formula_unit": 0.0, "dimensions_of_bonding": 3, "is_polar": false, "nearest_neighbours_Å": {"B–B": 1.75, "Fe–B": 2.15, "Al–B": 2.26, "Pd–Al": 2.62}, "neighbours": {"Fe": "6 B (4 at 2.15 and 2 at 2.16 Å), 4 Al at 2.62 Å and 6 Fe (2 at 2.67, 2 at 2.90 and 2 at 2.92 Å)", "Pd": "8 Al at 2.62 Å and 4 Pd (2 at 2.90 and 2 at 2.92 Å)", "Al": "1 B at 2.26 Å, 4 Pd at 2.62 Å, 4 Fe at 2.62 Å and 4 Al (2 at 2.90 and 2 at 2.92 Å)", "B": "2 B at 1.75 Å (113° apart), 6 Fe (4 at 2.15 and 2 at 2.16 Å) and 1 Al at 2.26 Å"}, "shortest_distances_of_other_pairs_Å": {"Fe–Pd": 3.24}, "lowest_mixture_of_other_formulas": [{"formula": "Fe2AlB2", "space_group": "Pbam", "share_of_atoms": 0.714, "formation_energy_eV_per_atom": -0.319, "structure_is_from": "our own calculations"}, {"formula": "PdAl", "space_group": "P2_13", "share_of_atoms": 0.286, "formation_energy_eV_per_atom": -0.926, "structure_is_from": "the Materials Project"}], "energy_above_that_mixture_meV_per_atom": 31}, "structure": {"cell": {"a": 2.918, "b": 17.422, "c": 2.905}, "sites": [["Fe", "4i", 0, 0.186, 0], ["Pd", "2a", 0, 0, 0], ["Al", "4j", 0, 0.4073, 0.5], ["B", "4j", 0, 0.2776, 0.5]], "relaxed_in": "r²SCAN", "before_relaxation": {"source": "a calculated one, made by putting other elements into a structure from the Materials Project or the Crystallography Open Database and relaxing it with the learned potential PET-OMat", "space_group": "Cmmm", "cell": {"a": 2.9, "b": 17.895, "c": 2.856}, "sites": [["Fe", "4i", 0, 0.1876, 0], ["Pd", "2a", 0, 0, 0], ["Al", "4j", 0, 0.4047, 0.5], ["B", "4j", 0, 0.2778, 0.5]]}}, "notes_on_the_results": {"notes": ["The formation energy is relative to ferromagnetic bcc Fe, fcc Pd (ferromagnetic in r²SCAN, unlike the real metal; the moments lower that metal by about 10 meV per Pd atom), fcc Al and α-rhombohedral B.", "Its electrons could fill whole bands, but these overlap the next by at least 1.19 eV."]}, "run_times": {"relaxation_and_ground_state": ["r²SCAN single point, 19 runs: from 5 s (7 atoms, 480 k-points, light settings) to 56 s (14 atoms, 192 k-points, spin-polarised, light settings) on 4 vCPUs, summing to 7.1 min.", "r²SCAN single point, 3 runs (spin-polarised): from 6 s to 10 s (both of those: 14 atoms, 240 k-points, light settings) on 16 vCPUs, summing to 23 s.", "r²SCAN relaxation (7 atoms, 640 k-points, spin-polarised, 11 steps): 6 s on one H100 GPU.", "r²SCAN relaxation (7 atoms, 1,152 k-points, spin-polarised, 7 steps): 17 s on 16 vCPUs (AMD EPYC).", "r²SCAN relaxation, 3 runs (14 atoms, spin-polarised): from 61 s (308 k-points, 6 steps) to 3.1 min (576 k-points, 5 steps) on 4 vCPUs (Intel Xeon), summing to 5.6 min.", "r²SCAN single point with band energies (14 atoms, 576 k-points, bands at 296 k-points, spin-polarised): 4 s on one H100 GPU.", "Together these used 62 vCPU-minutes and 10 s of an H100."]}}